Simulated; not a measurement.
{"step": "Al(Me-amd)I* → Al(Me-amd)* + I*", "abbreviations": {"Me-amd": "N,N'-dimethylacetamidinate, C4H9N2"}, "face": "Ni₂Al₃(10-11)", "about": "Part of a network of reactions for the thermal atomic layer deposition of Ni2Al3 on itself. The slab was cut from the crystal at rev-vdW-DF2's lattice (a = 4.023, c = 4.895 Å), and is 8.5 Å thick, with its lowest 56% of atoms held and Al outermost. In rev-vdW-DF2 it had the lowest surface energy of 27 endings of 9 low-index faces that aren't polar, each in its smallest cell, at chemical potentials midway between those of the film's equilibria with its two neighbouring solids. In rev-vdW-DF2's tests of this slab with Cl, CO and an adatom, a finer k-mesh than the energies' moved an energy of adsorption by up to 0.01 eV (0.9%), a wider cell (where the site was the same) by 0.01 eV (0.9%), and more held layers by 0.04 eV (2.9%), where the percentages are of those energies' mean size.", "method": "Plane-wave PAW DFT in our DFT code. rev-vdW-DF2 made the structures and vibrations, from starts that learned potentials proposed, and r²SCAN+rVV10, optB88-vdW and RPBE are single points on those structures. optB88-vdW is close kin to rev-vdW-DF2, so their agreement shows little, and RPBE has no dispersion, so it binds large fragments too weakly. A star marks what is adsorbed. Each fragment is alone in its cell on a clean face, where a film that grows is crowded and rough. Energies are electronic, with no zero-point energy unless they say so. The slab is Al60Ni30, with its lowest 50 atoms held, in a cell of 1.21 nm² by 25 Å, with a dipole correction. Its k-mesh is 2×2 shifted for structures and 3×3 for energies, which are extrapolated from a Gaussian smearing of 0.2 eV. Each energy had a search for lower electronic states. rev-vdW-DF2's also tested for a magnet, and the other methods have spin only where it found one. Wavenumbers are with the slab held still, so by the reduced mass the stretch of a bond to one of its atoms is too low, by up to about half where that atom is much the lighter. Reactants and products are each at their lowest found, and apart, from runs that aren't among those timed here. Atoms count as bonded within 1.22 times the sum of their covalent radii plus 0.1 Å, and hollows of different stacking aren't told apart.", "search": "The learned potential PET-MAD began 18 scans and 40 guesses with the bonds half made, and refined the lowest, which it also tried at 24 other places. Another learned potential climbed from 32 copies of the lowest tops. DFT tried 3 of the lowest paths, and a lower one may exist. Moves between sites and conformers are taken to be faster than the step. One calculator jumped between all these structures, which is the likely cause of any warning on its trajectory's energy.", "known_errors": ["Against 15 barriers of small molecules on Ru, Rh, Ir and NiAl, derived from measurements (three are those of functionals that match molecular beams, one of them RPBE), the mean absolute error was 0.41 eV (46% of the mean size) in rev-vdW-DF2, 0.50 (55%) in r²SCAN+rVV10, 0.35 (39%) in optB88-vdW and 0.16 (18%) in RPBE. On average rev-vdW-DF2 put the 7 from the gas 0.56 eV (77%) too low, the 5 splittings on the surface 0.29 eV (31%) too low and the 3 recombinations 0.28 eV (22%) too high. In rev-vdW-DF2, 29 differences between them of over 0.2 eV (0.87 on average) were 58% off, and 86% had the right sign. So rev-vdW-DF2 missed our pass mark (0.2 eV and 25%, with differences under 50% off and 85% right in sign). RPBE met it. Trends between faces are barely tested. No measured case had a halogen, a precursor or a large ligand, or was on Mo or a silicide.", "In all 26 whole reactions that were checked against tabulated enthalpies (of metal halides, carbonyls and RuO₄), all four methods put the way from the gaseous precursor to the film too far uphill, by a mean 1.6 to 1.9 eV a molecule (47% to 57% of the mean size). Their spread doesn't show this error, and how it's shared among the steps is unknown.", "A random 162 steps were searched again on PET-MAD alone, about three times as hard and from another seed. In rev-vdW-DF2 its top was over 0.1 eV lower (about 14% of a typical barrier) in 24, and that much higher in 11. Only 10 of the lower ones were converged saddles that lead to the products, and those were at most 0.5 eV lower.", "As a test of the program alone, VASP made r²SCAN+rVV10 single points on the same structures for 1099 steps of smaller fragments without spin. Its barriers differed from our DFT code's by a mean 0.004 eV (0.6% of their mean size), and by at most 0.03."], "outcome": "The top is a saddle that was converged on DFT's forces, with a negative curvature along its mode. DFT relaxations from its two sides gave the structures before and after it. Those could stop at 0.05 eV/Å, so either may be a shelf and no true minimum.", "top_above_the_reactants_eV": {"rev-vdW-DF2": 0.42, "r²SCAN+rVV10": 0.52, "optB88-vdW": 0.46, "RPBE": 0.5, "range": "0.10 eV, 21% of their mean size (0.10 eV without RPBE)"}, "reaction_energy_eV": {"rev-vdW-DF2": 0.02, "r²SCAN+rVV10": 0.04, "optB88-vdW": 0.09, "RPBE": 0.24, "range": "0.22 eV, of values near zero (0.07 eV without RPBE)", "signs": "too near zero to tell"}, "rates": {"about": "By transition-state theory, at kT/h over the highest in free energy of the top and the two sides, with no tunnelling, diffusion or count of equivalent paths. Where two fragments meet, a constant is per site, and is to be multiplied by both coverages. The adsorbate's atoms vibrate harmonically on a rigid slab, with imaginary modes and those under 50 cm⁻¹ raised to that, which understates the entropy of what is loosely bound.", "°C": [200, 300, 400], "forward": {"rev-vdW-DF2_zero_point_change_to_the_top_eV": -0.02, "rev-vdW-DF2_prefactor_over_the_top_at_300_°C_per_s": "3.3e+12", "log10_rate_constant_per_s": {"rev-vdW-DF2": [8.2, 9.0, 9.5], "r²SCAN+rVV10": [7.2, 8.1, 8.8], "optB88-vdW": [7.8, 8.7, 9.3], "RPBE": [7.4, 8.3, 9.0], "range": [1.0, 0.9, 0.7], "range_without_RPBE": [1.0, 0.9, 0.7]}}, "backward": {"rev-vdW-DF2_zero_point_change_to_the_top_eV": 0.01, "rev-vdW-DF2_prefactor_over_the_top_at_300_°C_per_s": "2.5e+12", "log10_rate_constant_per_s": {"rev-vdW-DF2": [8.1, 8.8, 9.4], "r²SCAN+rVV10": [7.3, 8.2, 8.8], "optB88-vdW": [8.4, 9.1, 9.6], "RPBE": [9.6, 10.1, 10.5], "range": [2.3, 1.9, 1.7], "range_without_RPBE": [1.1, 0.9, 0.8]}}}, "in_rev-vdW-DF2": {"apart": {"Al(Me-amd)I*": "Al to 3 Al; N to 1 Al (×2); C to 1 Al", "Al(Me-amd)*": "Al to 4 Al; N to 1 Al; C to 1 Al; N to 2 Al", "I*": "I to 2 Al"}, "along_the_path": {"before": {"eV_against_the_top_on_the_structures_mesh": -0.38, "parting_Al1–I17_Å": 2.54, "bonded": "Al to 3 Al; N to 1 Al (×2); C to 1 Al"}, "top": {"eV_against_the_top_on_the_structures_mesh": 0.0, "parting_Al1–I17_Å": 2.82, "bonded": "Al to 3 Al; N to 1 Al (×2); C to 1 Al; I to 1 Al"}, "after": {"eV_against_the_top_on_the_structures_mesh": -0.27, "parting_Al1–I17_Å": 4.86, "bonded": "Al to 3 Al; N to 1 Al (×2); C to 1 Al; I to 2 Al"}}, "at_the_top": {"bonds_to_the_slab_Å": {"Al1–Al(s)": [2.45, 2.9, 3.04], "N6–Al(s)": [2.02], "C7–Al(s)": [2.1], "N12–Al(s)": [2.04], "I17–Al(s)": [3.02]}, "own_bonds_Å": {"Al1–N6": 1.94, "C2–N6": 1.48, "Al1–C7": 2.53, "N6–C7": 1.54, "C7–C8": 1.52, "Al1–N12": 1.99, "C7–N12": 1.54, "N12–C13": 1.48, "Al1–I17": 2.82}, "bader_charge_e": -1.99, "bader_charges_e": {"Al1": 1.11, "C2": 0.31, "N6": -1.49, "C7": -0.07, "C8": 0.02, "N12": -1.46, "C13": 0.31, "I17": -0.71}, "work_function_eV": {"clean": 3.87, "with_it": 3.55}, "largest_move_of_a_slab_atom_Å": 0.33, "wavenumbers_cm-1": "27i 29 72 92 108 116 148 193 214 233 246 259 305 316 339 361 365 387 416 513 540 634 690 729 998 1031 1053 1062 1070 1101 1105 1131 1167 1351 1392 1399 1419 1422 1441 1442 1456 1458 2896 2901 2907 2967 2970 2984 2992 2995 3007", "structure_Å": "Al1 0.00 0.00 2.04; C2 -0.94 2.74 3.00; H3 -0.86 3.82 2.77; H4 -1.99 2.45 2.90; H5 -0.63 2.58 4.04; N6 -0.15 1.94 2.04; C7 1.39 2.12 2.04; C8 1.88 2.93 3.21; H9 1.60 2.52 4.20; H10 2.98 3.02 3.18; H11 1.49 3.96 3.15; N12 1.87 0.65 2.08; C13 2.90 0.30 3.08; H14 2.58 0.52 4.11; H15 3.85 0.83 2.89; H16 3.09 -0.78 3.01; I17 -2.33 -1.20 3.09; Al(s) -0.22 -0.66 -0.31; Al(s) -0.85 2.02 0.15; Al(s) 2.41 0.08 0.19; Al(s) 1.90 2.90 0.16; Al(s) -2.83 -1.21 0.12"}}, "run_times": ["a search for a fragment's poses with the learned potential PET-MAD (107 atoms): 1,629 s on 16 vCPUs (Intel Xeon).", "a search for a step's saddles with the learned potential PET-MAD (107 atoms): 1,081 s on 16 vCPUs (AMD EPYC).", "rev-vdW-DF2 search for a saddle and its ends in our DFT code, with the learned potential PET-MAD choosing the steps, 2 runs (107 atoms): 138 to 5,042 s each on 16 vCPUs (AMD EPYC, Intel Xeon).", "rev-vdW-DF2 relaxation of a slab in our DFT code (90 atoms): 31 s on 16 vCPUs (AMD EPYC).", "rev-vdW-DF2 single point on a slab in our DFT code, with a search for lower electronic states, 3 runs (90 to 107 atoms): 43 to 650 s each on 16 vCPUs (AMD EPYC, Intel Xeon).", "r²SCAN+rVV10 single point on a slab in our DFT code, with a search for lower electronic states, 2 runs (90 to 107 atoms): 135 to 480 s each on 16 vCPUs (AMD EPYC, Intel Xeon).", "optB88-vdW single point on a slab in our DFT code, with a search for lower electronic states, 2 runs (90 to 107 atoms): 32 to 75 s each on 16 vCPUs (AMD EPYC, Intel Xeon).", "RPBE single point on a slab in our DFT code, with a search for lower electronic states, 2 runs (90 to 107 atoms): 42 to 83 s each on 16 vCPUs (AMD EPYC, Intel Xeon).", "searches for saddles and their ends with a learned potential, and not DFT (107 atoms): 13 s on one shared H100.", "rev-vdW-DF2 force constants of an adsorbate by finite differences in our DFT code, 3 runs (107 atoms): 622 to 1,646 s each on 16 vCPUs (Intel Xeon)."]}